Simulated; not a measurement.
{"formula": "LiCaPdF6", "space_group": "P4_2nm", "property": "orbital make-up of the electronic states", "method": {"name": "r²SCAN, with Löwdin's projections of the states", "program": "our DFT code", "known_error": "In our tests on 61 crystals, our DFT code and VASP agreed within 0.05 eV on a centre and 1 point on a share nine times in ten, but another choice of orbitals often changes a share by 10 to 60% of itself, and typically moves a centre by 0.1 eV, or by 0.3 for an early metal's d and 0.7 for a metal's p."}, "notes": ["Our DFT code projects the states on free atoms' orbitals, made orthogonal by Löwdin's method, and our own script averages over energy, so counts and shares are approximate.", "A shell's centre is the mean energy of the middle 80% of its filled states, over all its element's atoms, and its marks are the means around their 10% and 90% points. Its count includes its share of the bonds, so a formally empty shell has one too.", "What a shell has below the lowest energy that is counted, as in the 2s bands of N, O and F, is left out, so its count can be short.", "Energies are from the valence-band top, and states are counted down to −12 eV. A shell may have gaps between its marks, so its centre is a mean and needn't be a level. Weight in a distant band can pull a mark far out, and the centre too.", "The shares of the highest filled and the lowest empty state are means over any states that are degenerate with them. Those within 0.3 eV can differ, since a flatter band nearby can outweigh that state.", "The rest of the states lies in shells that aren't named, such as most elements' outer s, or in no orbital, as between the atoms. Most metals' empty p shells aren't projected on, so their neighbours' counts and shares take in part of that weight.", "The empty d shell of Ca is projected on for the shares, and not for the counts.", "The d shell of Ca is wide enough to take in part of the neighbours' states, so its weight in the filled states can be too high.", "The remaining notes are on the crystal's structure and ground state.", "r²SCAN can choose the wrong magnetic order, or give one to a crystal that really has none."], "caution": "The crystal's structure or ground state is in some doubt; see the notes after the results.", "values": {"filled_shells": {"Pd 4d": {"electrons_per_atom": 7.9, "centre_eV": -3.05, "lower_mark_eV": -5.9, "upper_mark_eV": -0.8}, "F 2p": {"electrons_per_atom": 5.7, "centre_eV": -3.71, "lower_mark_eV": -5.4, "upper_mark_eV": -2.2}}, "shares_within_0.3_eV_of_the_valence_band_top_percent": {"Pd 4d": 50, "F 2p": 46, "Ca 3d": 1, "the rest": 4}, "shares_within_0.3_eV_of_the_conduction_band_bottom_percent": {"Pd 4d": 54, "F 2p": 39, "Ca 3d": 1, "the rest": 5}, "shares_of_the_highest_filled_state_percent": {"Pd 4d": 49, "F 2p": 46, "Ca 3d": 1, "the rest": 4}, "shares_of_the_lowest_empty_state_percent": {"Pd 4d": 56, "F 2p": 37, "Ca 3d": 2, "the rest": 6}, "other_spins_edge_below_the_valence_band_top_eV": 1.0, "other_spins_edge_above_the_conduction_band_bottom_eV": 0.55, "top_and_bottom_have_opposite_spins": false}, "structure": {"cell": {"a": 4.852, "c": 9.979}, "sites": [["Li", "2a", 0, 0, 0], ["Ca", "2a", 0, 0, 0.3482], ["Pd", "2a", 0, 0, 0.6777], ["F", "4c", 0.1818, 0.1818, 0.8451], ["F", "4c", 0.2061, 0.2061, 0.5235], ["F", "4c", 0.2184, 0.2184, 0.1744]], "relaxed_in": "r²SCAN", "starting_structure": "a calculated one from the Alexandria database"}, "ground_state": {"method": "r²SCAN", "program": "our DFT code", "energy_above_hull_meV_per_atom": 69, "magnetic_order": "ferromagnetic", "kind_of_order_is_decided_in_this_method": false}, "notes_on_the_results": {"notes": ["The remaining notes are on the crystal's structure and ground state.", "The magnetic order is undecided, since the lowest states are too close to rank with confidence.", "Without a U, the gap in r²SCAN of a compound with moments on an open d shell can be several times too narrow."]}, "run_times": {"this_property": ["Our DFT code, r²SCAN single point with density of states, 2 runs (18 atoms, 108 k-points, 864-point k-mesh for the density of states, spin-polarised): 42 s to 1.9 min each on 16 vCPUs.", "Of these, the runs added for the analysis of the shells (methods run: r²SCAN) used 11 vCPU-minutes.", "Of these, the runs added for the analysis of the band edges (methods run: r²SCAN) used 31 vCPU-minutes.", "A calculation may also rest on runs that weren't added for it."]}}